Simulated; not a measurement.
{"formula": "InGa3Bi", "space_group": "C2/m", "property": "optical response and colour of a metal", "method": {"name": "r²SCAN", "program": "dft", "known_error": "In our tests on 21 metals, its reflectance near 633 nm missed the measured one by 4 percentage points in the median, but by 19 to 28 in copper, TiN and AuAl₂, and in an earlier test by 38 in VN."}, "notes": ["The spectrum is that of independent particles, without local fields or spin–orbit coupling. The free electrons' damping isn't calculated, but taken as 0.1 eV. The transitions between bands are smeared by 0.1 eV, and their lifetimes, which would smooth peaks and dips, are left out.", "A reflectance is a flat surface's at normal incidence, and the colour is that of its mirror reflection in daylight. They and ε are means over polarisations. The film is free-standing and has that mean ε, and the sunlight is AM1.5G. The sphere is far smaller than the wavelength, and a value for a range is a mean over photon energy.", "The lowest plasmon is taken as the first energy at which ε₁ rises through zero with an ε₂ under 2, or under 5 if that zero is sharp. The strongest peak of energy loss can lie far higher. Over 8 eV ε₁ often grazes zero, so the plasmon can be many eV wide, and another zero could have counted. Its energy hasn't been tested against measurement."], "caution": "The crystal's structure or ground state is in some doubt; see the notes after the results.", "values": {"unscreened_plasma_energy_of_free_electrons_eV": 5.62, "least_unscreened_plasma_energy_over_polarisations_eV": 4.34, "polarisation_of_plasmon_and_onset": "in the direction in which the crystal conducts best", "lowest_plasmon_eV": 13.08, "interband_onset_eV": null, "reflectance_percent": {"450 nm": 82, "550 nm": 82, "633 nm": 82, "650 nm": 82}, "permittivity_at_633_nm": {"ε1": -34, "ε2": 27}, "interband_ε2": {"0.5 eV": 218, "0.75 eV": 146, "1 eV": 92, "1.25 eV": 64, "1.5 eV": 46, "2 eV": 25, "3 eV": 9.3, "5 eV": 2.7}, "plasmonic_quality_−ε1/ε2_at_633_nm": 1.3, "colour_CIELAB": {"L*": 93, "a*": 0, "b*": 0, "C*": 0}, "sunlight_absorbed_by_an_opaque_piece_percent": 17, "daylight_through_a_10_nm_film_percent": 12, "width_of_hyperbolic_range_eV": 0.0, "absorption_of_a_small_sphere_in_water_um2_per_um3": {"400 to 700 nm": 6.1, "700 to 1350 nm": 1.4}, "mean_interband_ε2_from_800_to_2500_nm": 105}, "structure": {"cell": {"a": 16.373, "b": 4.609, "c": 6.666, "beta": 109.05}, "sites": [["In", "4i", 0.0766, 0, 0.3818], ["Ga", "4i", 0.1713, 0, 0.0528], ["Ga", "4i", 0.2467, 0, 0.7696], ["Ga", "4i", 0.3052, 0, 0.4427], ["Bi", "4i", 0.4402, 0, 0.1372]], "relaxed_in": "r²SCAN", "starting_structure": "a calculated one from the Alexandria database"}, "ground_state": {"method": "r²SCAN", "program": "dft", "energy_above_hull_meV_per_atom": 136, "magnetic_order": "none"}, "notes_on_the_results": {"notes": ["The free electrons' plasma energy is 5.62 eV (6.7 along b, 5.5 at 53° from a and 4.3 at 34° from c). The plasmon is given for light polarised in the direction in which the crystal conducts best. With the transitions between bands, the lowest plasmon lies at 13.08 eV, where that polarisation's ε₁ rises through zero and ε₂, with the free electrons' part, is 0.24.", "For light polarised in the direction in which the crystal conducts best, the ε₂ of the transitions between bands is already over 1 at 0.3 eV, the lowest energy that is looked at, so no onset is given. A clear window, in which it stays under 1 just above the plasmon, is looked for only where the plasmon lies under 5 eV.", "At 633 nm, by axis, ε is −42 + 19i along b, −32 + 28i nearly perpendicular to the bc plane and −28 + 33i at 7° from c. Depending on the polarisation, the reflectance runs from 78 to 88%, a contrast of 11 points by the unrounded values.", "The absorption of a small sphere of it in water has no strong, clear peak between 0.5 and 5 eV, but rises to 93 μm² per μm³ by 5 eV. The sphere's plasmon needs ε₁ near −3.5 and a small ε₂.", "From 0.54 eV to 1.01 eV, ε₁ is negative for one polarisation and positive for another. But to count as hyperbolic it has to be larger in size than ε₂ in both, and no such range is 0.05 eV wide. Within that stretch it comes nearest at 0.78 eV, where ε is −162 + 174i along b and 11 + 99i at 22° from c.", "The remaining notes are on the crystal's structure and ground state.", "The crystal's relaxation moved far from the starting structure."]}, "run_times": {"this_property": ["r²SCAN single point with independent-particle optics (10 atoms, 288 k-points, 136 bands, k·p interpolation between the k-points): 63 s on 16 vCPUs (AMD EPYC)."]}}